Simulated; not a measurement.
{"formula": "Ga2O3", "crystal": "α-Ga2O3", "space_group": "R-3c", "property": "how much a point defect lowers the lattice thermal conductivity", "of": {"defect": "Mg on Ga's site", "site": "12c (0, 0, 0.1448)", "charge": 1, "unpaired_electrons": 0, "guest's_distance_from_that_site_in_r²SCAN_Å": 0.22, "masses_amu": {"Mg": 24.3, "Ga": 69.7}, "1e20_per_cm3_as_percent_of_the_atoms": 0.097}, "series": ["Defects on Ga's site in α-Ga2O3, at a charge of +1, as scatterers of heat", "Mg on Ga's site in α-Ga2O3, at each charge, as a scatterer of heat", "Mg on Ga's site in different crystals, at a charge of +1, as a scatterer of heat"], "method": {"programs": "VASP 6.6.1 for the forces, phono3py 4.13 for three-phonon scattering and the Boltzmann equation, FourPhonon 1.3 for four-phonon scattering, and our own scripts for the sum over the three lowest branches, isotope scattering (by Tamura's formula), relaxations, force constants and T-matrix", "steps": ["The defect's spin and starting structure were taken from a separate search of ours in VASP, among several structures.", "It was relaxed in r²SCAN in supercells of 80 and 160 sites, and from r²SCAN's structure in HSE06 and in PBEsol in 80, each at that method's own lattice constants, in a uniform background charge. Its distances and stretching constants are given for the large supercell in r²SCAN, and for the small one in the other two.", "In each of those, force constants were calculated for the guest and its first neighbours, and for any far-moved or spin-bearing atoms and their neighbours, by moves of ±0.02 Å, with symmetry used for equivalent atoms. In r²SCAN's small supercell that was done for the nearest 14 atoms, out to about the second neighbours, and every method takes the outer ones' part from there. In r²SCAN's large supercell it was also done for 6 atoms at the ends of the bonds beyond those that the strain weakens most, and every method takes their part from there. HSE06 and PBEsol take the change from the small supercell to the large one from r²SCAN. Further out, to about 8 Å, the change in the force constants comes from the defect's strain and the pure crystal's third-order constants.", "Each phonon's rate of scattering is the T-matrix's, which holds to all orders for one defect in an endless crystal (after Mingo and others, 2010). It's averaged over the defect's orientations, multiplied by the concentration, and added to the phonon's other rates. A rate that is given for a frequency is a weighted mean over the phonons within about 12% of it, each scaled to it as the fourth power (or within about 20% and as the square, for the pure crystal's). So near a sharp resonance it can be far from the rate at that very frequency. Mass and bonds interfere, so their separate parts don't add up to the whole. A resonance here is a frequency at which one scattering channel's phase shift rises through an odd multiple of π/2, where that channel scatters as strongly as it can. It may be sharp or very broad, and is counted only if the shift goes on by at least 0.1π before it falls back. The shifts are found with the crystal's spectrum smoothed over about 0.2% of its highest frequency, so a resonance that needs a sharper feature of that spectrum, such as a flat band's edge, isn't counted. In 200 tests on coarser grids of frequencies and wavevectors, 96% gave the same result within 3%. In the others the lowest resonance moved by up to 60%, or was found on only one grid.", "The pure crystal was relaxed in each method, at 0 K and with no thermal expansion. HSE06's was relaxed in r²SCAN with the hybrid's change in the forces and stress added, as found in a supercell of 80 atoms.", "Its harmonic force constants come from moving each atom by ±0.02 Å, in r²SCAN in a supercell of 160 atoms. HSE06's and PBEsol's are those, plus the method's own difference from r²SCAN in 80 atoms. Each supercell has one k-point, away from Γ, and a cutoff of 420 eV. The dipoles' long-range part has VASP's Born charges in PBEsol, and the electronic permittivity in r²SCAN from our DFT code. It's multiplied by 1.05 in HSE06 and 0.90 in PBEsol, as fitted to their distant force constants.", "Its third- and fourth-order constants were fitted to the forces in small, randomly shaken supercells, in r²SCAN and in PBEsol. HSE06 has no fit of its own. It takes r²SCAN's, with the third order multiplied by 0.96, the ratio of the two methods' cubic forces in one shaken supercell.", "The conductivity is the lattice's alone, with three-phonon, four-phonon and natural isotope scattering, and is a mean over directions unless one is named. Relaxation times were summed over a mesh of 2,535 wavevectors, except in the three lowest branches, which our own script summed over 6,000 distinct ones that crowd towards Γ. There the three- and four-phonon rates are interpolated, with the three-phonon ones near Γ calculated on meshes two and four times as fine. For longer waves than were calculated, both are taken to fall as the square of the frequency. What the full solution of the Boltzmann equation adds to the relaxation times' result was taken from a mesh of 441 wavevectors, and the tunnelling between branches was added."], "known_error": "This method missed our pass mark against measurements at 300 K. For 11 impurities that give few free carriers, r²SCAN's added thermal resistivity is typically off by a factor of 1.6, either way, where the mark was 1.5. The worst three are off by 2.5 to 3, and the conductivity itself typically by 22%. Of 21 pairs of their samples that differ clearly, 15 are in the right order. A twelfth impurity gave no result. No oxide is in that check. It's much worse for dopants that give free carriers. For five in Si, 3C-SiC and GaN, the measured added resistivity is typically four times r²SCAN's, and can be far more, probably because the carriers' own scattering is left out. So these values aren't those of a crystal with that many free carriers. The change in the force constants is cut off beyond the nearest atoms, in every method alike. Against r²SCAN's own forces for a frozen sound wave, on ten dopants, that put the bonds' part of the scattering off by about 10% in the middle of the acoustic band, and by a typical factor of 1.5 (2.7 at worst) at the lowest frequencies tested, either way. Against published calculations of 12 defects, r²SCAN's added resistivity is within 40% for nine. For three shallow dopants it's about two to four times smaller than theirs, which we haven't explained."}, "results": {"r²SCAN": {"mean_conductivity_at_300_K_without_free_carriers_W_per_m_K": {"pure": 16.2, "1e17 per cm³": 16.2, "1e18 per cm³": 16.2, "1e19 per cm³": 15.9, "1e20 per cm³": 14.1, "1e21 per cm³": 8.32}, "defects_per_cm3_that_lower_it_by": {"a tenth": 7.1e+19, "half": "over 1e21"}, "with_1e20_defects_per_cm3": {"fall_at_300_K_percent": 13, "added_thermal_resistivity_at_300_K_m_K_per_kW": 9.4, "conductivity_at_300_K_with_part_of_the_scattering_W_per_m_K": {"the change of mass alone": 15.8, "the change of the bonds alone": 14.0}, "other_conductivities_W_per_m_K": {"across c, at 300 K": {"pure": 16.4, "with_defects": 14.3}, "along c, at 300 K": {"pure": 15.7, "with_defects": 13.6}, "at 200 K": {"pure": 28.0, "with_defects": 22.1}, "at 400 K": {"pure": 11.6, "with_defects": 10.5}, "at 600 K": {"pure": 7.45, "with_defects": 7.04}, "with boundaries that limit free paths to 20 nm, at 300 K": {"pure": 5.98, "with_defects": 5.35}, "with boundaries that limit free paths to 100 nm, at 300 K": {"pure": 9.24, "with_defects": 7.98}, "with boundaries that limit free paths to 1000 nm, at 300 K": {"pure": 13.1, "with_defects": 11.2}}, "below_which_half_of_the_heat_is_carried_by_relaxation_times_at_300_K": {"frequency_THz": {"pure": 2.6}, "free_path_nm": {"pure": 65}}, "mean_scattering_rates_of_phonons_at_300_K_per_ns": {"1.5 THz": {"by_the_defects": 1.9, "by_their_mass_alone": 0.096, "by_their_bonds_alone": 1.9, "in_the_pure_crystal": 40}, "2 THz": {"by_the_defects": 6.1, "by_their_mass_alone": 0.31, "by_their_bonds_alone": 6.7, "in_the_pure_crystal": 70}, "3 THz": {"by_the_defects": 34, "by_their_mass_alone": 1.7, "by_their_bonds_alone": 47, "in_the_pure_crystal": 180}, "4 THz": {"by_the_defects": 78, "by_their_mass_alone": 8.4, "by_their_bonds_alone": 89, "in_the_pure_crystal": 370}, "6 THz": {"by_the_defects": 93, "by_their_mass_alone": 37, "by_their_bonds_alone": 95, "in_the_pure_crystal": 420}, "8 THz": {"by_the_defects": 150, "by_their_mass_alone": 48, "by_their_bonds_alone": 140, "in_the_pure_crystal": 850}}}, "lowest_resonance": {"frequency_THz": 7.4}, "the_guest's_neighbours": [{"to": "1 O", "distance_Å": 1.91, "stretching_constant_eV_per_Å2": 9.1}, {"to": "1 O", "distance_Å": 1.97, "stretching_constant_eV_per_Å2": 7.6}, {"to": "1 O", "distance_Å": 1.98, "stretching_constant_eV_per_Å2": 5.8}, {"to": "1 O", "distance_Å": 1.99, "stretching_constant_eV_per_Å2": 5.2}, {"to": "1 O", "distance_Å": 2.11, "stretching_constant_eV_per_Å2": 2.2}, {"to": "1 O", "distance_Å": 2.2, "stretching_constant_eV_per_Å2": 0.1}], "Ga's_neighbours_in_the_pure_crystal": [{"to": "3 O", "distance_Å": 1.93, "stretching_constant_eV_per_Å2": 6.8}, {"to": "3 O", "distance_Å": 2.07, "stretching_constant_eV_per_Å2": 1.5}], "principal_stiffnesses_against_moving_that_atom_alone_eV_per_Å2": {"Mg": [9.9, 13.2, 23.2], "Ga in the pure crystal": [15.2, 19.5, 19.5]}}, "HSE06": {"mean_conductivity_at_300_K_without_free_carriers_W_per_m_K": {"pure": 14.6, "1e17 per cm³": 14.6, "1e18 per cm³": 14.5, "1e19 per cm³": 14.3, "1e20 per cm³": 12.7, "1e21 per cm³": 7.54}, "defects_per_cm3_that_lower_it_by": {"a tenth": 7.2e+19, "half": "over 1e21"}, "with_1e20_defects_per_cm3": {"fall_at_300_K_percent": 13, "added_thermal_resistivity_at_300_K_m_K_per_kW": 10, "conductivity_at_300_K_with_part_of_the_scattering_W_per_m_K": {"the change of mass alone": 14.2, "the change of the bonds alone": 12.6}, "other_conductivities_W_per_m_K": {"across c, at 300 K": {"pure": 14.7, "with_defects": 12.8}, "along c, at 300 K": {"pure": 14.4, "with_defects": 12.5}, "at 200 K": {"pure": 24.8, "with_defects": 19.6}, "at 400 K": {"pure": 10.4, "with_defects": 9.48}, "at 600 K": {"pure": 6.83, "with_defects": 6.45}, "with boundaries that limit free paths to 20 nm, at 300 K": {"pure": 5.68, "with_defects": 5.1}, "with boundaries that limit free paths to 100 nm, at 300 K": {"pure": 8.57, "with_defects": 7.43}, "with boundaries that limit free paths to 1000 nm, at 300 K": {"pure": 11.9, "with_defects": 10.2}}, "below_which_half_of_the_heat_is_carried_by_relaxation_times_at_300_K": {"frequency_THz": {"pure": 2.6}, "free_path_nm": {"pure": 58}}, "mean_scattering_rates_of_phonons_at_300_K_per_ns": {"1.5 THz": {"by_the_defects": 2.3, "by_their_mass_alone": 0.1, "by_their_bonds_alone": 2.4, "in_the_pure_crystal": 47}, "2 THz": {"by_the_defects": 7.5, "by_their_mass_alone": 0.32, "by_their_bonds_alone": 8.4, "in_the_pure_crystal": 82}, "3 THz": {"by_the_defects": 44, "by_their_mass_alone": 1.8, "by_their_bonds_alone": 61, "in_the_pure_crystal": 220}, "4 THz": {"by_the_defects": 83, "by_their_mass_alone": 8.7, "by_their_bonds_alone": 93, "in_the_pure_crystal": 420}, "6 THz": {"by_the_defects": 98, "by_their_mass_alone": 36, "by_their_bonds_alone": 100, "in_the_pure_crystal": 470}, "8 THz": {"by_the_defects": 150, "by_their_mass_alone": 46, "by_their_bonds_alone": 150, "in_the_pure_crystal": 980}}}, "lowest_resonance": {"frequency_THz": 7.4}, "the_guest's_neighbours": [{"to": "1 O", "distance_Å": 1.91, "stretching_constant_eV_per_Å2": 9.0}, {"to": "1 O", "distance_Å": 1.96, "stretching_constant_eV_per_Å2": 7.5}, {"to": "1 O", "distance_Å": 1.98, "stretching_constant_eV_per_Å2": 5.6}, {"to": "1 O", "distance_Å": 1.99, "stretching_constant_eV_per_Å2": 4.9}, {"to": "1 O", "distance_Å": 2.11, "stretching_constant_eV_per_Å2": 2.1}, {"to": "1 O", "distance_Å": 2.22, "stretching_constant_eV_per_Å2": -0.3}], "Ga's_neighbours_in_the_pure_crystal": [{"to": "3 O", "distance_Å": 1.92, "stretching_constant_eV_per_Å2": 6.3}, {"to": "3 O", "distance_Å": 2.08, "stretching_constant_eV_per_Å2": 1.1}], "principal_stiffnesses_against_moving_that_atom_alone_eV_per_Å2": {"Mg": [9.6, 13.0, 23.2], "Ga in the pure crystal": [14.7, 19.1, 19.1]}}, "PBEsol": {"mean_conductivity_at_300_K_without_free_carriers_W_per_m_K": {"pure": 15.1, "1e17 per cm³": 15.1, "1e18 per cm³": 15.1, "1e19 per cm³": 14.8, "1e20 per cm³": 13.1, "1e21 per cm³": 7.75}, "defects_per_cm3_that_lower_it_by": {"a tenth": 7.1e+19, "half": "over 1e21"}, "with_1e20_defects_per_cm3": {"fall_at_300_K_percent": 13, "added_thermal_resistivity_at_300_K_m_K_per_kW": 10, "conductivity_at_300_K_with_part_of_the_scattering_W_per_m_K": {"the change of mass alone": 14.7, "the change of the bonds alone": 13.0}, "other_conductivities_W_per_m_K": {"across c, at 300 K": {"pure": 15.4, "with_defects": 13.4}, "along c, at 300 K": {"pure": 14.4, "with_defects": 12.5}, "at 200 K": {"pure": 26.0, "with_defects": 20.6}, "at 400 K": {"pure": 10.8, "with_defects": 9.76}, "at 600 K": {"pure": 6.99, "with_defects": 6.6}, "with boundaries that limit free paths to 20 nm, at 300 K": {"pure": 5.72, "with_defects": 5.13}, "with boundaries that limit free paths to 100 nm, at 300 K": {"pure": 8.75, "with_defects": 7.57}, "with boundaries that limit free paths to 1000 nm, at 300 K": {"pure": 12.3, "with_defects": 10.5}}, "below_which_half_of_the_heat_is_carried_by_relaxation_times_at_300_K": {"frequency_THz": {"pure": 2.5}, "free_path_nm": {"pure": 62}}, "mean_scattering_rates_of_phonons_at_300_K_per_ns": {"1.5 THz": {"by_the_defects": 2.4, "by_their_mass_alone": 0.11, "by_their_bonds_alone": 2.4, "in_the_pure_crystal": 43}, "2 THz": {"by_the_defects": 7.6, "by_their_mass_alone": 0.36, "by_their_bonds_alone": 8.5, "in_the_pure_crystal": 75}, "3 THz": {"by_the_defects": 42, "by_their_mass_alone": 2.0, "by_their_bonds_alone": 62, "in_the_pure_crystal": 200}, "4 THz": {"by_the_defects": 73, "by_their_mass_alone": 9.9, "by_their_bonds_alone": 82, "in_the_pure_crystal": 380}, "6 THz": {"by_the_defects": 95, "by_their_mass_alone": 36, "by_their_bonds_alone": 99, "in_the_pure_crystal": 420}, "8 THz": {"by_the_defects": 140, "by_their_mass_alone": 42, "by_their_bonds_alone": 140, "in_the_pure_crystal": 940}}}, "lowest_resonance": {"frequency_THz": 7.1}, "the_guest's_neighbours": [{"to": "1 O", "distance_Å": 1.91, "stretching_constant_eV_per_Å2": 8.8}, {"to": "1 O", "distance_Å": 1.97, "stretching_constant_eV_per_Å2": 7.2}, {"to": "1 O", "distance_Å": 1.99, "stretching_constant_eV_per_Å2": 5.4}, {"to": "1 O", "distance_Å": 1.99, "stretching_constant_eV_per_Å2": 4.9}, {"to": "1 O", "distance_Å": 2.11, "stretching_constant_eV_per_Å2": 2.2}, {"to": "1 O", "distance_Å": 2.21, "stretching_constant_eV_per_Å2": 0.1}], "Ga's_neighbours_in_the_pure_crystal": [{"to": "3 O", "distance_Å": 1.93, "stretching_constant_eV_per_Å2": 6.1}, {"to": "3 O", "distance_Å": 2.08, "stretching_constant_eV_per_Å2": 1.3}], "principal_stiffnesses_against_moving_that_atom_alone_eV_per_Å2": {"Mg": [9.4, 12.1, 21.9], "Ga in the pure crystal": [13.8, 18.0, 18.0]}}}, "agreement": "At 300 K, 1e20 of these defects per cm³ lower the mean conductivity by 13% in r²SCAN, 13% in HSE06 and 13% in PBEsol. So the methods agree closely on the added resistivity, whose largest value is 1.11 times the smallest. Beside that of the Ga that it replaces, the guest's mean stiffness is 15% lower in r²SCAN, 14% lower in HSE06 and 13% lower in PBEsol. In every method the change of the bonds alone scatters more than that of mass. The lowest resonance is at 7.4 THz in r²SCAN, 7.4 THz in HSE06 and 7.1 THz in PBEsol.", "structure": {"host": {"cell_in_Å": {"r²SCAN": {"a": 4.996, "c": 13.465}, "HSE06": {"a": 4.986, "c": 13.454}, "PBEsol": {"a": 5.004, "c": 13.452}}, "sites_in_r²SCAN": [["Ga", "12c", 0.0, 0.0, 0.1448], ["O", "18e", 0.3033, 0.0, 0.25]], "starting_structure": "a measured one from the Crystallography Open Database"}, "the_guest's_place_in_r²SCAN_as_fractions_of_the_cell": [0.992, 0.041, 0.144], "nearby_atoms_in_r²SCAN_in_Å_from_the_guest_with_x_along_a_and_y_in_the_plane_of_a_and_b": [["Mg", 0.0, 0.0, 0.0], ["O", -1.71, -0.01, -0.84], ["O", 1.37, -1.4, -0.21], ["O", -0.63, 1.13, 1.49], ["O", 1.2, 1.33, -0.87], ["O", 1.79, -0.55, 0.99], ["O", -0.66, -1.48, 1.49], ["Ga", -2.38, 1.26, 0.61], ["Ga", 0.01, -0.21, 2.9], ["Ga", 2.71, 1.32, 0.43], ["O", -1.59, 2.58, -0.8], ["Ga", 0.12, -3.05, 0.73], ["Ga", 0.15, 2.72, -1.65], ["Ga", -2.37, -1.59, -1.63]]}, "notes": {"on all the methods": ["These values are for this defect alone, spread at random, with no clusters or precipitates. The higher concentrations may be far more than the crystal can dissolve.", "A charged defect comes with free carriers or with other defects that balance its charge, and their own scattering is left out, as is any heat that carriers conduct. For a shallow dopant, the free carriers can scatter more than the dopant does.", "The charge's pull on the ions is included only within the supercell. In 16 tests in r²SCAN, carrying it on to 11 Å by Coulomb's law typically raised the added resistivity by about 10% (from −4 to +21%), so it's probably a little low here, unless other charges screen that pull. The rates at the lowest frequencies typically rose by half, and at most nearly threefold, while some others fell. In 56 more tests it moved the lowest resonance by over 10% in about a tenth, and at most by a factor of two.", "Spin–orbit coupling is left out.", "In r²SCAN, the added resistivity at 1e20 per cm³ changes by 1.2% without the finest mesh of wavevectors, by relaxation times, and by 0.58% if the second neighbours' own force constants come from the strain alone.", "One of the pure crystal's shear moduli can be found from its long waves in two ways, which elasticity requires to agree. As speeds of sound, they differ by 13% in r²SCAN, probably from errors in the supercell's most distant force constants. ", "The pure crystal's own force constants and scattering rates were calculated once beforehand, in 842 core-hours, which the runs below leave out.", "VASP prints its BRMIX warning once in a charged cell's first, rough run, since that starts from neutral atoms' density. That one is harmless."]}, "run_times": ["r²SCAN relaxation in VASP (80 atoms): 1,266 s on 16 vCPUs (AMD EPYC).", "r²SCAN force constants in VASP, 4 runs (80 atoms): 1,986 to 5,020 s each on 16 vCPUs (AMD EPYC, Intel Xeon).", "the change in the force constants, and the supercell's stability, 5 runs: 1 to 2 s each on 4 vCPUs (AMD EPYC, Intel Xeon).", "r²SCAN relaxation in VASP, 2 runs (160 atoms): 758 to 1,737 s each on 32 vCPUs (AMD EPYC).", "r²SCAN force constants in VASP, 19 runs (160 atoms): 1,356 to 5,463 s each on 32 vCPUs (AMD EPYC, Intel Xeon).", "the T-matrix, and the Boltzmann equation in phono3py, 3 runs: 206 to 224 s each on 16 vCPUs (AMD EPYC, Intel Xeon).", "the scattering's phase shifts, for any resonances, 3 runs: 67 to 114 s each on 16 vCPUs (AMD EPYC, Intel Xeon).", "HSE06 relaxation in VASP (80 atoms): 1,668 s on 32 vCPUs (AMD EPYC).", "HSE06 force constants in VASP, 13 runs (80 atoms): 1,880 to 7,091 s each on 32 vCPUs (AMD EPYC, Intel Xeon).", "PBEsol relaxation in VASP (80 atoms): 543 s on 16 vCPUs (AMD EPYC).", "PBEsol force constants in VASP, 2 runs (80 atoms): 2,097 to 4,445 s each on 16 vCPUs (AMD EPYC, Intel Xeon)."]}